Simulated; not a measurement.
{"formula": "LiTlPb2Br6", "space_group": "R3", "property": "spin–orbit splittings at the band edges", "method": {"name": "r²SCAN with spin–orbit coupling", "program": "dft", "known_error": "In our tests on 11 semiconductors with no atom heavier than tellurium, r²SCAN's split-off energies were typically 5% under the measured ones (in Carrier and Wei, arXiv:cond-mat/0403409), while its gaps are usually too narrow, and its spin splittings have had only one test against measurement (Sakano et al., arXiv:1205.3005)."}, "notes": ["The bands, and so the gap, were made self-consistent with spin–orbit coupling, with no atom moved.", "Coordinates of k are in the reciprocal axes of the conventional cell.", "The remaining notes are on the crystal's structure and ground state.", "Without spin–orbit coupling, the gap in r²SCAN+rVV10 of a halide of Tl or Pb is typically about 10% too narrow.", "With spin–orbit coupling a gap in r²SCAN+rVV10 is usually too narrow, so it needn't be nearer the real one than the gap without."], "structure": {"cell": {"a": 7.527, "c": 20.525}, "sites": [["Li", "3a", 0, 0, 0], ["Tl", "3a", 0, 0, 0.4845], ["Pb", "3a", 0, 0, 0.1924], ["Pb", "3a", 0, 0, 0.678], ["Br", "9b", 0.0268, 0.3501, 0.5944], ["Br", "9b", 0.064, 0.7004, 0.7534]], "relaxed_in": "r²SCAN+rVV10", "starting_structure": "a calculated one from the Alexandria database"}, "values": {"r²SCAN_gap_without_the_coupling_eV": 3.1, "r²SCAN_gap_with_the_coupling_eV": 2.15, "valence_top_at": "near k = (0.02, 0.02, 0)", "conduction_bottom_at": "near k = (0, 0, 0.31)", "valence_spin_splitting_meV": 24, "valence_spin_splitting_coefficient_α_eV_Å": 0.34, "conduction_spin_splitting_meV": 230, "conduction_spin_splitting_coefficient_α_eV_Å": 1.3}, "ground_state": {"method": "r²SCAN+rVV10", "program": "dft", "energy_above_hull_meV_per_atom": 73, "magnetic_order": "none"}, "notes_on_the_results": {"notes": ["Without the coupling, the conduction edge at Γ has three levels within 201 meV. With it, the second pair of levels there lies 892 meV higher than the first, and the third 1.51 eV higher. The closest fit to one threefold level has a split-off energy of 1.19 eV. That doesn't count as a value, since the fit misses one of the levels by 245 meV.", "Without the coupling, the valence edge isn't a threefold level that lies clear of the other bands, so it gets no split-off energy.", "Spins at the valence edge: the band's two branches lie 24 meV apart. The edge lies 0.035 Å⁻¹ from Γ, where time reversal makes them meet, and 4.2 meV higher than the band there. Near Γ they part by 2αk, with a linear coefficient α of 0.34 eV Å across [0 0 1] and 0.10 along it. The spins mix Rashba's pattern with a radial one. Their component along any one axis makes up at most 48% of their squared length, with each direction of k weighted by its splitting squared. Rashba's pattern makes up 44% of the spins' squared length, with the same weights.", "Spins at the conduction edge: the band's two branches lie 228 meV apart. The edge lies 0.096 Å⁻¹ from Γ, where time reversal makes them meet, and 61 meV lower than the band there. Near Γ they part by 2αk, with a linear coefficient α of 1.26 eV Å along [0 0 1] and 1.00 across it. The spins mix Rashba's pattern with a radial one. Their component along any one axis makes up at most 53% of their squared length, with each direction of k weighted by its splitting squared. But the spin–orbit field that splits the branches keeps less to one axis than the spins do, since they follow it more fully along some axes than along others. The field's share, which is the largest α² over the sum of α² along α's three principal axes, is 44%, and counts as the overall share. Rashba's pattern makes up 43% of the spins' squared length, with the same weights."]}, "run_times": {"this_property": ["r²SCAN single point, 2 runs (10 atoms): 9 s (3×3×3 k-mesh) and 17 s (5×5×5 k-mesh) on 4 vCPUs (Intel Xeon).", "r²SCAN single point with band energies, 2 runs (10 atoms, 3×3×3 k-mesh): 9 s (bands at 4 k-points) and 24 s (bands at 50 k-points) on 4 vCPUs (Intel Xeon).", "r²SCAN+SOC single point with band energies (10 atoms, 3×3×3 k-mesh, with a search for the band edges over many further k-points): 13 s on 16 vCPUs (AMD EPYC).", "Together these used 7.4 vCPU-minutes."]}}